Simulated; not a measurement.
{"formula": "C2H6N10", "space_group": "P-1", "property": "electric field gradients and quadrupole couplings", "method": {"name": "r²SCAN+rVV10", "program": "dft", "known_error": "In our tests on 74 crystals, 83 quadrupole couplings of various elements lay typically 10% from the measured ones, and within 25% four times in five, though small ones can be far off."}, "notes": ["The gradients are for atoms at rest. Vzz is the tensor's principal value of largest size. A coupling is the size of eQVzz/h, for the isotope's tabulated quadrupole moment Q (Stone, IAEA, INDC(NDS)-0833, 2021). A site's number counts its element's sites in the structure's order.", "Our tests had no ²H, and no ¹⁴N in a molecule. Where water or a CH₃, NH₃ or NH₄ group turns, a measured coupling is an average, and can be far smaller.", "The remaining notes are on the crystal's structure and ground state.", "In a crystal of molecules, the gap in r²SCAN+rVV10 was typically 35 to 45% narrower than by G₀W₀ in our tests."], "caution": "Some of these results are doubtful; see the notes after them.", "values": {"sites": {"C1": {"Vzz_1e21_V_per_m2": 1.19, "asymmetry": 0.8}, "C2": {"Vzz_1e21_V_per_m2": -2.57, "asymmetry": 0.12}, "H1": {"Vzz_1e21_V_per_m2": 2.91, "asymmetry": 0.14, "isotope": "2H", "quadrupole_coupling_size_MHz": 0.201, "highest_NQR_line_MHz": 0.158}, "H2": {"Vzz_1e21_V_per_m2": 2.9, "asymmetry": 0.08, "isotope": "2H", "quadrupole_coupling_size_MHz": 0.2, "highest_NQR_line_MHz": 0.154}, "H3": {"Vzz_1e21_V_per_m2": 3.04, "asymmetry": 0.21, "isotope": "2H", "quadrupole_coupling_size_MHz": 0.21, "highest_NQR_line_MHz": 0.169}, "H4": {"Vzz_1e21_V_per_m2": 3.43, "asymmetry": 0.19, "isotope": "2H", "quadrupole_coupling_size_MHz": 0.237, "highest_NQR_line_MHz": 0.189}, "H5": {"Vzz_1e21_V_per_m2": 3.41, "asymmetry": 0.17, "isotope": "2H", "quadrupole_coupling_size_MHz": 0.236, "highest_NQR_line_MHz": 0.187}, "H6": {"Vzz_1e21_V_per_m2": 3.15, "asymmetry": 0.18, "isotope": "2H", "quadrupole_coupling_size_MHz": 0.218, "highest_NQR_line_MHz": 0.173}, "N1": {"Vzz_1e21_V_per_m2": -9.17, "asymmetry": 0.38, "Vzz_axis": "at 90° to its shortest bond (to C)", "isotope": "14N", "quadrupole_coupling_size_MHz": 4.53, "highest_NQR_line_MHz": 3.83}, "N2": {"Vzz_1e21_V_per_m2": -9.09, "asymmetry": 0.37, "Vzz_axis": "at 54° to its shortest bond (to N)", "isotope": "14N", "quadrupole_coupling_size_MHz": 4.49, "highest_NQR_line_MHz": 3.78}, "N3": {"Vzz_1e21_V_per_m2": -8.48, "asymmetry": 0.45, "Vzz_axis": "at 54° to its shortest bond (to N)", "isotope": "14N", "quadrupole_coupling_size_MHz": 4.19, "highest_NQR_line_MHz": 3.61}, "N4": {"Vzz_1e21_V_per_m2": -8.55, "asymmetry": 0.46, "Vzz_axis": "at 53° to its shortest bond (to N)", "isotope": "14N", "quadrupole_coupling_size_MHz": 4.23, "highest_NQR_line_MHz": 3.66}, "N5": {"Vzz_1e21_V_per_m2": -8.71, "asymmetry": 0.43, "Vzz_axis": "at 54° to its shortest bond (to N)", "isotope": "14N", "quadrupole_coupling_size_MHz": 4.31, "highest_NQR_line_MHz": 3.69}, "N6": {"Vzz_1e21_V_per_m2": -7.99, "asymmetry": 0.76, "Vzz_axis": "at 89° to the line to its nearest atom, an H", "isotope": "14N", "quadrupole_coupling_size_MHz": 3.95, "highest_NQR_line_MHz": 3.71}, "N7": {"Vzz_1e21_V_per_m2": -8.7, "asymmetry": 0.44, "Vzz_axis": "at 54° to its shortest bond (to N)", "isotope": "14N", "quadrupole_coupling_size_MHz": 4.3, "highest_NQR_line_MHz": 3.7}, "N8": {"Vzz_1e21_V_per_m2": -7.91, "asymmetry": 0.5, "Vzz_axis": "at 89° to the line to its nearest atom, an H", "isotope": "14N", "quadrupole_coupling_size_MHz": 3.91, "highest_NQR_line_MHz": 3.42}, "N9": {"Vzz_1e21_V_per_m2": -12.6, "asymmetry": 0.85, "Vzz_axis": "at 65° to the line to its nearest atom, an H", "isotope": "14N", "quadrupole_coupling_size_MHz": 6.24, "highest_NQR_line_MHz": 6.0}, "N10": {"Vzz_1e21_V_per_m2": -8.76, "asymmetry": 0.89, "Vzz_axis": "at 34° to its shortest bond (to C)", "isotope": "14N", "quadrupole_coupling_size_MHz": 4.33, "highest_NQR_line_MHz": 4.21}}}, "structure": {"cell": {"a": 5.157, "b": 7.071, "c": 9.94, "alpha": 102.67, "beta": 102.41, "gamma": 102.61}, "sites": [["C", "2i", 0.0851, 0.2402, 0.1645], ["C", "2i", 0.1705, 0.9144, 0.7195], ["H", "2i", 0.2501, 0.8661, 0.0253], ["H", "2i", 0.2291, 0.9662, 0.6333], ["H", "2i", 0.2683, 0.3747, 0.0359], ["H", "2i", 0.2787, 0.3749, 0.4915], ["H", "2i", 0.3831, 0.1703, 0.4406], ["H", "2i", 0.4769, 0.4163, 0.2123], ["N", "2i", 0.0876, 0.2057, 0.2939], ["N", "2i", 0.0863, 0.6988, 0.3844], ["N", "2i", 0.0999, 0.3593, 0.8393], ["N", "2i", 0.1357, 0.4049, 0.7217], ["N", "2i", 0.1433, 0.7725, 0.1937], ["N", "2i", 0.1689, 0.8594, 0.9202], ["N", "2i", 0.2594, 0.8091, 0.3323], ["N", "2i", 0.2938, 0.3504, 0.1349], ["N", "2i", 0.323, 0.2856, 0.4094], ["N", "2i", 0.3294, 0.956, 0.8482]], "relaxed_in": "r²SCAN+rVV10", "starting_structure": "a measured one from the Crystallography Open Database"}, "ground_state": {"method": "r²SCAN+rVV10", "program": "dft", "energy_above_hull_meV_per_atom": 287, "magnetic_order": "none"}, "notes_on_the_results": {"notes": ["By Löwdin's projections, N1's p orbital along the axis of Vzz holds 1.53 electrons, and the two across it 1.13 each on average; N2's p orbital along the axis of Vzz holds 1.49 electrons, and the two across it 1.07 each on average; N9's p orbital along the axis of Vzz holds 1.79 electrons, and the two across it 1.16 each on average. These counts move charge from anions to cations, so they compare only between sites with like neighbours, and to about 0.03 electron. In our tests such counts followed large changes of a gradient, but not always those of about 10%.", "Where the asymmetry is near 1, Vzz's sign and axis say little.", "The remaining notes are on the crystal's structure and ground state.", "Its volume ends 5% smaller than in the measured structure from which it began. The calculation leaves out thermal and zero-point expansion."]}, "run_times": {"this_property": ["r²SCAN+rVV10 single point with electric field gradients (36 atoms, 140 k-points): 27 s on 16 vCPUs (Intel Xeon).", "r²SCAN+rVV10 single point (36 atoms, 140 k-points): 26 s on 16 vCPUs (Intel Xeon).", "Together these used 14 vCPU-minutes."]}}